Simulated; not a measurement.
{"formula": "ZnMn4O8", "space_group": "R-3m", "property": "magnetic ground state among collinear orders", "method": {"name": "r²SCAN", "program": "dft", "known_error": "On oxides and halides that come out as metals without a U in our tests, it told rightly whether a magnet has a net moment or is an antiferromagnet in 25 of 44, and gave moments to 32 of 38 that have no magnetic order. Its competing phases and elements may have used any of our builds. Put on one zero, their energies agreed within 0.13 meV per atom in nine of ten, but about one magnetic run in fifty ended in another state."}, "notes": ["The moments are spins alone, and a site's is that within a sphere whose radius is about 0.4 of its atom's shortest bond.", "A label such as Mn1 counts that element's sites, in the structure's order.", "Without a U, r²SCAN can turn an insulating oxide or halide with moments into a metal.", "r²SCAN can give a metal moments that are too large, or that the real one lacks, and can choose the wrong order."], "caution": "Some of these results are doubtful; see the notes after them.", "values": {"magnetic_order": "ferrimagnetic", "kind_of_order_is_decided_in_this_method": false, "net_moment_μB_per_formula_unit": 4.0, "magnetisation_T": 0.32, "site_moments_μB": {"Mn1": -3.89, "Mn2": 2.45}, "spin_polarisation_at_fermi_level_percent": -100, "whole_band_gap_of_the_insulating_spin_eV": 2.64, "list_of_orders": [{"order": "the ground state's order (spins opposed in all of the Mn1–Mn2 pairs at 2.91 Å, all at 5.05 Å and all at 5.22 Å)", "energy_meV_per_magnetic_atom": -63}, {"order": "spins opposed in all of the Mn1–Mn2 pairs at 2.91 Å, all at 5.05 Å and none at 5.22 Å", "energy_meV_per_magnetic_atom": -61}, {"order": "spins opposed in 2/3 of the Mn1–Mn2 pairs at 2.91 Å, 2/3 at 5.05 Å and 2/3 at 5.22 Å", "energy_meV_per_magnetic_atom": -31}, {"order": "spins opposed in 2/3 of the Mn1–Mn2 pairs at 2.91 Å, 2/3 at 5.05 Å and 1/3 at 5.22 Å", "energy_meV_per_magnetic_atom": -26}, {"order": "parallel spins", "energy_meV_per_magnetic_atom": 0}]}, "structure": {"cell": {"a": 5.795, "c": 14.842}, "sites": [["Zn", "3a", 0, 0, 0], ["Mn", "3b", 0, 0, 0.5], ["Mn", "9d", 0.5, 0, 0.5], ["O", "6c", 0, 0, 0.2315], ["O", "18h", 0.153, 0.847, 0.0979]], "relaxed_in": "r²SCAN", "starting_structure": "a calculated one from the Alexandria database"}, "ground_state": {"method": "r²SCAN", "program": "dft", "energy_above_hull_meV_per_atom": 101}, "notes_on_the_results": {"notes": ["By their coarse meshes of k-points, the list's energies can be several meV off.", "The polarisation is averaged over about 0.1 eV, and is negative since it favours the minority spin.", "In r²SCAN+U the crystal comes out antiferromagnetic instead.", "Learned potentials relaxed some other structures of this formula and put them higher, and DFT didn't calculate them, so one may still be lower.", "The magnetic order is undecided, since the lowest states are too close to rank with confidence. One of them has opposed spins and no net moment, and the values are for another. Spins are opposed in all of the Mn1–Mn2 pairs at 2.90 Å and in none of the Mn2–Mn2 pairs at 2.90 Å.", "This is the lowest state found from 14 collinear starts. The list's distances and energies, per Mn, are from rougher runs with fewer k-points, on the structure relaxed from parallel spins. With the two compared states relaxed and with the full k-points, this state lies 65 meV per Mn below parallel spins. The list leaves out further states, from −22 up.", "It is a half-metal, with its gap in the majority spin."]}}